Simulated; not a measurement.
{"formula": "Bi2WO6", "space_group": "Aea2", "property": "surface energy and band edges", "of": {"face": "(0 1 1)", "terminations": ["O, with Bi at 0.09 Å, O at 0.21 Å and O at 1.02 Å beneath it as cut", "O, with Bi at 0.23 Å beneath it as cut"]}, "method": {"name": "r²SCAN on a slab, with HSE06 for the band edges that are marked so", "program": "dft", "known_error": "We haven't tested such a face's values against measurement."}, "notes": ["The cut breaks 12.5 Bi–O (2.18 to 2.59 Å) and 4.2 W–O (2.17 Å) bonds per nm², for the two new faces together.", "The slab's two sides differ, so its energy and stress are their means, and any pair of numbers is in the order of the terminations.", "The slab is bare and stoichiometric. A learned potential (PET-OMat) chose its cut and starting positions, from which r²SCAN relaxed it, with its middle held. A reconstruction may have been missed."], "caution": "Some of these results are doubtful; see the notes after them.", "values": {"mean_surface_energy_J_per_m2": 0.67, "ionisation_energy_eV": null, "electron_affinity_eV": null, "mean_tensile_surface_stress_averaged_over_directions_N_per_m": 0.0, "outer_atoms_move_out_from_slab_middle_A": [{"O": -0.34}, {"O": -0.04}]}, "structure": {"cell": {"a": 5.496, "b": 16.562, "c": 5.518}, "sites": [["Bi", "8b", 0.0246, 0.1733, 0], ["W", "4a", 0, 0, 0.463], ["O", "8b", 0.0774, 0.1071, 0.3889], ["O", "8b", 0.2341, 0.2494, 0.7131], ["O", "8b", 0.2434, 0.4795, 0.1703]], "relaxed_in": "r²SCAN", "starting_structure": "a calculated one from the Materials Project", "slab": {"atoms": 72, "thickness_A": 20.9, "surface_cell": {"a": 5.5, "b": 8.73, "gamma": 90.0}}}, "ground_state": {"method": "r²SCAN", "program": "dft", "energy_above_hull_meV_per_atom": 0, "magnetic_order": "none"}, "notes_on_the_results": {"notes": ["Once relaxed, the slab seems to have an electric field inside, which tilts its levels from one face to the other. So its levels are unreliable, and aren't given as values.", "Relaxing moves O atoms by up to 1.1 Å, so the values are of a face that has rearranged, and may no longer end as it was cut.", "The values leave out spin–orbit coupling, which takes the crystal's gap from 2.52 to 2.51 eV, and can move both band edges.", "The remaining notes are on the crystal's structure and ground state.", "Without spin–orbit coupling, a wide gap in r²SCAN of an oxide of Bi is typically within about 10% of the measured edge of absorption."]}, "run_times": {"this_property": ["The learned potential PET-OMat, first guess at the structure, which DFT may not use (18 atoms): 9 s on 4 vCPUs (Intel Xeon).", "The learned potential PET-OMat, screening and relaxations of candidate slabs, 5 runs (at most 128 atoms): from 96 s (1 face) to 7.2 min (13 faces) on 16 vCPUs (Intel Xeon), summing to 20 min.", "r²SCAN single point, 16 runs: from 22 s (36 atoms, 12 k-points, cell with vacuum) to 37 min (90 atoms, 60 k-points, cell with vacuum) on 16 vCPUs, summing to 97 min.", "r²SCAN single point, 6 runs: from 13 s (18 atoms, 60 k-points) to 56 s (36 atoms, 6 k-points, cell with vacuum) on 4 vCPUs, summing to 3.2 min.", "r²SCAN relaxation in a fixed cell, 6 runs (6 k-points, cell with vacuum): from 2.8 min (54 atoms, 12 steps) to 6.3 min (72 atoms, 12 steps) on 16 vCPUs (AMD EPYC), summing to 26 min.", "r²SCAN single point with band energies, 3 runs (12 k-points, bands at 29 k-points, cell with vacuum): from 2.5 min (54 atoms) to 6.1 min (72 atoms) on 16 vCPUs, summing to 14 min.", "r²SCAN single point with band energies (18 atoms, 36 k-points, bands at 1 k-point): 12 s on 4 vCPUs (AMD EPYC).", "HSE06 single point, 4 runs: from 39 s (18 atoms, 36 k-points) to 16 min (54 atoms, 6 k-points, cell with vacuum) on 16 vCPUs, summing to 27 min.", "Together these used 49 vCPU-hours.", "These runs were for 6 cuts of its faces together."]}}